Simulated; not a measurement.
{"formula": "ZrCoIrAl", "space_group": "F-43m", "property": "magnetic moments under pressure", "method": {"name": "r²SCAN, from cells of slightly less and more volume with the shape and atoms relaxed, at 0 K", "program": "dft", "known_error": "In our tests of r²SCAN on three strongly magnetic metals, the net moment's fall with pressure was within 12% of the measured one in two of them, but three times too small in YFe₂, and in 29 crystals whose d ln m/d ln V was 1 or more, another meta-GGA found no magnetic order in half, and typically differed by a factor of two in the rest."}, "notes": ["The values leave out spin–orbit coupling.", "The remaining notes are on the crystal's structure and ground state.", "r²SCAN can give a metal moments that are too large, or that the real one lacks, and can choose the wrong order."], "structure": {"cell": {"a": 6.231}, "sites": [["Zr", "4a", 0, 0, 0], ["Co", "4c", 0.25, 0.25, 0.25], ["Ir", "4d", 0.75, 0.75, 0.75], ["Al", "4b", 0.5, 0.5, 0.5]], "relaxed_in": "r²SCAN", "starting_structure": "a calculated one from the Open Quantum Materials Database"}, "values": {"log_moment_slope_with_log_volume": 1.09, "hydrostatic_bulk_modulus_GPa": 187}, "ground_state": {"method": "r²SCAN", "program": "dft", "energy_above_hull_meV_per_atom": 0, "magnetic_order": "antiferromagnetic"}, "notes_on_the_results": {"notes": ["With 2% less and more volume (steps of 0.02 in ln V), and the shape and atoms relaxed, in the same magnetic order, the pressure changes by +3.91 and −3.58 GPa, which is a bulk modulus of 187 GPa.", "The integral of the spin density's size, which is 0.48 μB per atom, changes by −2.19% when squeezed and by +2.18% when stretched, so d ln m/d ln V is 1.09."]}, "run_times": {"this_property": ["r²SCAN relaxation in a fixed cell, 5 runs (8 atoms, 720 k-points, spin-polarised, 1 step): 8 to 31 s each on 16 vCPUs, summing to 1.8 min."]}}